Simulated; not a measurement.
{"formula": "Tl2(SeH)I", "space_group": "P2_1/m", "property": "spin–orbit splittings at the band edges", "method": {"name": "r²SCAN with spin–orbit coupling", "program": "dft", "known_error": "In our tests on 11 semiconductors with no atom heavier than tellurium, r²SCAN's split-off energies were typically 5% under the measured ones (in Carrier and Wei, arXiv:cond-mat/0403409), while its gaps are usually too narrow, and its spin splittings have had only one test against measurement (Sakano et al., arXiv:1205.3005)."}, "notes": ["The bands, and so the gap, were made self-consistent with spin–orbit coupling, with no atom moved.", "The crystal has an inversion, which with time reversal keeps every level twofold, so no band's spins are split.", "Coordinates of k are in the reciprocal axes of the conventional cell.", "The remaining notes are on the crystal's structure and ground state.", "Without spin–orbit coupling, the gap in r²SCAN+rVV10 of a halide of Tl or Pb is typically about 10% too narrow.", "With spin–orbit coupling a gap in r²SCAN+rVV10 is usually too narrow, so it needn't be nearer the real one than the gap without."], "values": {"r²SCAN_gap_without_the_coupling_eV": 1.92, "r²SCAN_gap_with_the_coupling_eV": 1.63, "valence_top_at": "near k = (0.5, 0.39, 0)", "conduction_bottom_at": "near k = (0.19, 0, 0.08)", "valence_spin_splitting_meV": 0, "valence_spin_splitting_coefficient_α_eV_Å": 0, "conduction_spin_splitting_meV": 0, "conduction_spin_splitting_coefficient_α_eV_Å": 0}, "structure": {"cell": {"a": 6.687, "b": 4.85, "c": 9.454, "beta": 108.09}, "sites": [["Tl", "2e", 0.2109, 0.25, 0.0595], ["Tl", "2e", 0.2252, 0.25, 0.4993], ["H", "2e", 0.9355, 0.25, 0.7079], ["Se", "2e", 0.7127, 0.25, 0.7028], ["I", "2e", 0.7289, 0.25, 0.2008]], "relaxed_in": "r²SCAN+rVV10", "starting_structure": "a calculated one from the Alexandria database"}, "ground_state": {"method": "r²SCAN+rVV10", "program": "dft", "energy_above_hull_meV_per_atom": 14, "magnetic_order": "none"}, "notes_on_the_results": {"notes": ["Without the coupling, neither edge is a threefold level that lies clear of the other bands, so no split-off energy is given."]}, "run_times": {"this_property": ["r²SCAN single point, 2 runs (10 atoms): 5 s (36 k-points) and 9 s (120 k-points) on 4 vCPUs (AMD EPYC).", "r²SCAN single point with band energies (10 atoms, 36 k-points, bands at 98 k-points): 14 s on 16 vCPUs (Intel Xeon).", "r²SCAN single point with band energies, 2 runs (10 atoms, 36 k-points): 9 s (bands at 40 k-points) and 13 s (bands at 67 k-points) on 4 vCPUs (AMD EPYC).", "r²SCAN+SOC single point with band energies (10 atoms, 36 k-points, with a search for the band edges over many further k-points): 12 s on 16 vCPUs (Intel Xeon).", "Together these used 9.3 vCPU-minutes."]}}